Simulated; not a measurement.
{"formula": "Mg2HfZn9", "space_group": "R-3m", "property": "electric field gradients and quadrupole couplings", "method": {"name": "r²SCAN", "program": "dft", "known_error": "In our tests on 74 crystals, 83 quadrupole couplings of various elements lay typically 10% from the measured ones, and within 25% four times in five, though small ones can be far off."}, "notes": ["The gradients are for atoms at rest. Vzz is the tensor's principal value of largest size. A coupling is the size of eQVzz/h, for the isotope's tabulated quadrupole moment Q (Stone, IAEA, INDC(NDS)-0833, 2021). A site's number counts its element's sites in the structure's order.", "Spin–orbit coupling is left out, which can move the gradients at and beside Hf. In our tests it moved some heavy elements' by next to nothing, and Bi's in Bi₂Se₃ by over half."], "caution": "Some of these results are doubtful; see the notes after them.", "values": {"sites": {"Mg": {"Vzz_1e21_V_per_m2": -0.12, "asymmetry": 0.0, "isotope": "25Mg", "quadrupole_coupling_size_MHz": 0.588, "highest_NQR_line_MHz": 0.176}, "Hf": {"Vzz_1e21_V_per_m2": 8.59, "asymmetry": 0.0, "isotope": "177Hf", "quadrupole_coupling_size_MHz": 700, "highest_NQR_line_MHz": 150}, "Zn1": {"Vzz_1e21_V_per_m2": -2.77, "asymmetry": 0.0, "Vzz_axis": "along c", "isotope": "67Zn", "quadrupole_coupling_size_MHz": 8.16, "highest_NQR_line_MHz": 2.45}, "Zn2": {"Vzz_1e21_V_per_m2": -1.34, "asymmetry": 0.0, "Vzz_axis": "along c", "isotope": "67Zn", "quadrupole_coupling_size_MHz": 3.96, "highest_NQR_line_MHz": 1.19}, "Zn3": {"Vzz_1e21_V_per_m2": 1.14, "asymmetry": 0.46, "Vzz_axis": "towards a neighbouring Zn", "isotope": "67Zn", "quadrupole_coupling_size_MHz": 3.35, "highest_NQR_line_MHz": 0.969}}}, "structure": {"cell": {"a": 5.124, "c": 24.639}, "sites": [["Mg", "6c", 0, 0, 0.14], ["Hf", "3a", 0, 0, 0], ["Zn", "3b", 0, 0, 0.5], ["Zn", "6c", 0, 0, 0.3332], ["Zn", "18h", 0.1648, 0.8352, 0.2498]], "relaxed_in": "r²SCAN", "starting_structure": "a calculated one from the Alexandria database"}, "ground_state": {"method": "r²SCAN", "program": "dft", "energy_above_hull_meV_per_atom": 55, "magnetic_order": "none"}, "notes_on_the_results": {"notes": ["At Zn3, a coarser mesh of k-points changes the gradient by 6%.", "At Mg and Hf, a coarser mesh of k-points may change the gradient by up to a quarter, or by 0.04 × 10²¹ V/m² where it is small."]}, "run_times": {"this_property": ["r²SCAN single point with electric field gradients (12 atoms, 1,323 k-points): 13 s on 16 vCPUs (AMD EPYC).", "r²SCAN single point with electric field gradients (12 atoms, 500 k-points): 23 s on 4 vCPUs (AMD EPYC).", "Together these used 5.0 vCPU-minutes."]}}